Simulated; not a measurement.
{"formula": "VP2", "space_group": "I4/mcm", "property": "magnetocrystalline anisotropy and orbital moments", "method": {"name": "r²SCAN with spin–orbit coupling, in the projected form, by second variation, summed by tetrahedra", "program": "dft", "known_error": "On 20 ferromagnetic metals in our tests, given their measured structures and orders, it had the measured easy direction for 16 and the anisotropy constant within a factor of two for 10, but another order can reverse its sign. r²SCAN has no unique form for spins that can tilt. On 60 random magnets with small cells, in the DFT code but with smearing, older PAW data and coarser k-meshes, the spin–orbit part in its multicollinear form, which we trust less, differed from the projected form's by a median of 21%, and had the other sign for 6. In the projected form, second variation came within 10% of self-consistent runs for 56 of the 58 of those that had both."}, "notes": ["In the calculated order, spins are opposed in all of the V–V pairs at 2.81 Å and in none at 3.85 Å. The real crystal's pattern can be another.", "The anisotropy is for 0 K, and includes the dipolar energy. We haven't tested the orbital moments against measurements."], "caution": "The crystal's structure or ground state is in some doubt; see the notes after the results.", "values": {"anisotropy_constant_MJ_per_m3": 0.018, "anisotropy_energy_meV_per_magnetic_atom": 0.0047, "easy_axis": "c", "direction_is_clear_of_the_k_point_error": true, "orbital_moments_μB": {"spins along c": {"V": -0.011}, "spins along a": {"V": -0.011}}}, "structure": {"cell": {"a": 5.441, "c": 5.61}, "sites": [["V", "4a", 0, 0, 0.25], ["P", "8h", 0.1416, 0.6416, 0]], "relaxed_in": "r²SCAN", "starting_structure": "a guess, made by putting other elements into another crystal's structure, and relaxing or resizing it with learned potentials"}, "ground_state": {"method": "r²SCAN", "program": "dft", "energy_above_hull_meV_per_atom": 134, "magnetic_order": "antiferromagnetic"}, "notes_on_the_results": {"notes": ["Spin–orbit coupling is added to the collinear state by second variation. In r²SCAN the spin moments within atomic spheres are V ±1.08 μB.", "The easy axis is c. Spins at right angles to it, along a, cost 0.0047 meV per magnetic atom more, so K = 0.0181 MJ/m³, to within about 0.0016 from the k-points and how they are summed.", "In meV per magnetic atom, the energy along a less that along c is made of +0.0188 from spin–orbit coupling in second variation with smearing, −0.0003 from removing the smearing and −0.0138 from the dipolar fields between the atoms (without a sample's shape). Half the change in each element's spin–orbit energy is V +0.0140, P +0.0048. That splits what two elements cause together equally between them, and would add up to the first part if second order were exact.", "Orbital moments are means over a site's atoms, projected on orthogonalised (Löwdin) atomic orbitals, in second variation, and positive where parallel to the atom's spin.", "The dipolar part is summed over the spin density of the run without spin–orbit coupling. It leaves out each atom's field on itself, taking an atom to be all the points that lie nearest to it. With touching spheres as the atoms, it would be −0.0143 meV per magnetic atom, in place of −0.0138.", "In its projected form, r²SCAN sees the spin density only along the direction that is being tested, so a tilt of the spins away from that direction has no exchange field.", "The finest k-mesh has 2,000 points. The directions' energies are summed on it by tetrahedra, which have no smearing but converge more slowly with the k-mesh. The density, the spin and orbital moments and the elements' shares have a Gaussian smearing of 0.1 eV. The PAW data and the cutoff, of 429 eV, are the defaults of the DFT code.", "The remaining notes are on the crystal's structure and ground state.", "The crystal lies 134 meV per atom above another structure of this formula, one from the Materials Project in space group C2/m.", "Only some starts reach its moments, and DFT often gives such a metal moments that the real one lacks, so this one's may not be real."]}, "run_times": {"this_property": ["r²SCAN single point (12 atoms, 250 k-points, spin-polarised): 8 s on 4 vCPUs (Intel Xeon).", "NumPy and SciPy, dipolar sum over the spin density: 3 s on 4 vCPUs (Intel Xeon).", "r²SCAN single point with force-theorem magnetic anisotropy, continued from the converged state (12 atoms, 250 k-points, 2,000-point k-mesh for the non-self-consistent bands, spin-polarised): 94 s on 4 vCPUs (Intel Xeon).", "Together these used 7.0 vCPU-minutes."]}}